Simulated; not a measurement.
{"title": "The residual resistivity of Al (fcc) with Rh on sites of Al, 12.0 for each 100 of all its sites", "composition, at.%": {"Al": 88.0, "Rh": 12.0}, "the perfect crystal": "Al (fcc), Fm-3m (225)", "series": ["The residual resistivity of Al (fcc) with Rh on sites of Al", "The residual resistivity of Al (fcc) with defects, about 12 for each 100 of all the crystal's sites", "The residual resistivity of metals with Rh on sites of the host, about 12 for each 100 of all the crystal's sites"], "method": "The Kubo–Greenwood formula, summed by our own script on the levels and velocities of plane-wave PAW DFT in VASP 6.6.1, in r²SCAN, PBEsol and LDA, all on structures that PBEsol relaxed at 400 eV on 2×2×2 k-points. Each method has one self-consistent run on each cell, on 8 other inequivalent k-points, at 400 eV, with a Gaussian smearing of 0.1 eV and the PBE PAW datasets Al and Rh. The runs have no spin, and no moments were tried. A periodic cell conducts perfectly by itself, so each one's conductivity, as a mean over directions, was summed with an added scattering rate η of 0.1 to 0.5 eV (a Lorentzian's half width), and fitted to 1/(ρ + aη) + cη. The result is the cells' mean ρ, and the extrapolation is our own. The atoms are at rest, so it leaves out phonons, as well as grain boundaries, surfaces, spin–orbit coupling and localisation beyond the cell.", "structures found by": "Three supercells of different shapes each had 208 Al sites. In each, 25 random Al atoms were replaced by Rh. Each cell was shaken and relaxed on the learned potential PET-MAD, and PBEsol then relaxed its atoms and its cell. The disorder is frozen in, and wasn't annealed. We didn't calculate whether the crystal would hold so much, or would hold it in this form, so a real film may instead have other defects, clusters or a second phase.", "our tests": "We compared about 680 of our results with about 3 defects for each 100 sites, in PBEsol, with the dilute limit by another method and program, which they needn't match exactly. In hosts with ample carriers, about 530 defects with no spin gave a median of 0.99 times that limit, with four fifths between 0.78 and 1.22 times, and all between 0.3 and 2.5. Another 70 weak scatterers, whose limit is under 5 µΩ·cm, gave 0.8 to 2.3 times, and 34 that were run with spin 0.2 to 1.9. In semimetals and other hosts with few carriers, 46 gave 0.1 to 3.3 times. That leaves out the cases that we call unresolved and ten whose guests lay in another place, and no larger amount was compared. The functionals share these errors, so their spread is no bound on them.", "lab check": "This method narrowly passed its lab check on crystals. r²SCAN (or PBEsol, for three with moments) was off by a factor of 1.32 on average, where our limit for passing is 1.35, against the measured residual resistivities of 21 crystals with 2 to 26% of vacancies or solutes. It gave 0.6 to 1.3 times the measured value, but 3.5 times for one nitride whose perfect crystal is unstable. It put in the right order all ten pairs that differ only in amount, and whose measured values differ by over 20%. None had interstitials or exchanged atoms, and none was of NiAl, TiN, Ru, Mo, Rh or Ir.", "results": {"r²SCAN": {"the residual resistivity, in µΩ·cm": 48.0, "the same from each cell alone, µΩ·cm": [45.8, 52.9, 45.2], "the same from η of 0.2 to 0.6 eV, µΩ·cm": 49.5, "the same for the perfect crystal, which should give zero, µΩ·cm": 0.0, "states at the Fermi level, per eV and atom": 0.34, "the perfect crystal's states there": 0.41}, "PBEsol": {"the residual resistivity, in µΩ·cm": 45.3, "the same from each cell alone, µΩ·cm": [43.3, 49.7, 42.9], "the same from η of 0.2 to 0.6 eV, µΩ·cm": 46.8, "the same for the perfect crystal, which should give zero, µΩ·cm": 0.1, "states at the Fermi level, per eV and atom": 0.36, "the perfect crystal's states there": 0.43}, "LDA": {"the residual resistivity, in µΩ·cm": 44.6, "the same from each cell alone, µΩ·cm": [42.8, 48.8, 42.3], "the same from η of 0.2 to 0.6 eV, µΩ·cm": 46.1, "the same for the perfect crystal, which should give zero, µΩ·cm": 0.1, "states at the Fermi level, per eV and atom": 0.36, "the perfect crystal's states there": 0.42}}, "the methods' range, as % of their mean": 7, "the resistivity over the number of defects for each 100 of all the sites, µΩ·cm": {"r²SCAN": 4.0, "PBEsol": 3.8, "LDA": 3.7}, "each element's rough share of the states at the Fermi level within the atoms' spheres, in r²SCAN, %": {"Al": 52, "Rh": 48}, "the relaxed cells, in PBEsol": {"density, g/cm³": 3.91, "the perfect crystal's density, g/cm³": 2.76, "swelling over the perfect crystal with as many sites, % by volume (unsure by 0.5 points or more)": -5.5, "the largest principal strain of any cell against the perfect crystal, at equal volumes, % (unsure by up to 2 points)": 0.5, "rms move of the atoms from their sites, Å": 0.13, "shortest and typical distance from an atom of the first element to the nearest of the second, Å": {"Rh–Rh": [2.85, 3.08], "Rh–Al": [2.51, 2.63], "Al–Al": [2.59, 2.72]}}, "the first cell": {"vectors, Å": [[3.925, -9.905, 9.871], [3.905, -7.906, -11.819], [13.745, 5.955, 0.009]], "atoms, Å": [["Al", 17.63, -3.92, -9.88], ["Al", 17.78, -5.86, -7.85], ["Al", 17.74, -7.81, -5.84], ["Al", 15.74, -11.93, -4.0], ["Al", 17.71, -9.94, -3.85], ["Al", 19.6, -7.93, -3.87], ["Al", 17.57, -11.95, -1.9], ["Al", 11.84, -5.97, -9.91], ["Al", 13.46, -3.84, -9.86], ["Al", 15.65, -2.03, -9.89], ["Al", 9.75, -9.89, -7.83], ["Al", 11.78, -7.95, -7.87], ["Al", 13.68, -5.81, -7.89], ["Al", 15.71, -3.89, -7.84], ["Al", 9.75, -11.85, -5.87], ["Al", 11.76, -9.9, -5.83], ["Al", 13.72, -7.82, -5.85], ["Al", 15.71, -5.85, -5.95], ["Al", 17.95, -3.93, -5.98], ["Al", 9.76, -13.91, -3.91], ["Al", 11.79, -11.96, -3.85], ["Al", 13.79, -9.94, -3.88], ["Al", 15.75, -7.82, -3.91], ["Al", 17.71, -5.89, -3.88], ["Al", 9.87, -15.79, -1.81], ["Al", 11.77, -13.95, -1.73], ["Al", 13.85, -11.99, -1.91], ["Al", 15.72, -9.92, -1.94], ["Al", 17.66, -7.9, -1.94], ["Al", 17.68, -9.91, -0.01], ["Al", 19.57, -7.94, -0.03], ["Al", 5.91, -7.95, -9.91], ["Al", 10.12, -3.9, -9.85], ["Al", 7.73, -7.91, -7.9], ["Al", 9.81, -5.93, -7.97], ["Al", 13.57, -2.01, -7.89], ["Al", 15.71, 0.01, -7.79], ["Al", 7.53, -9.87, -6.02], ["Al", 9.73, -7.9, -5.92], ["Al", 11.71, -5.88, -5.89], ["Al", 13.66, -3.91, -5.9], ["Al", 15.74, -1.99, -5.9], ["Al", 7.79, -11.87, -3.89], ["Al", 9.63, -9.89, -3.95], ["Al", 11.76, -7.91, -3.87], ["Al", 13.74, -5.85, -3.88], ["Al", 15.78, -3.93, -3.95], ["Al", 7.8, -13.94, -1.93], ["Al", 9.76, -11.89, -1.93], ["Al", 11.78, -9.95, -1.94], ["Al", 13.81, -7.87, -1.96], ["Al", 17.65, -3.91, -1.95], ["Al", 7.77, -15.84, 0.03], ["Al", 11.74, -11.87, 0.02], ["Al", 13.78, -9.9, -0.03], ["Al", 15.69, -7.85, 0.0], ["Al", 17.63, -5.95, -0.02], ["Al", 13.8, -11.95, 1.94], ["Al", 15.64, -9.88, 2.04], ["Al", 17.68, -7.94, 2.04], ["Al", 4.05, -7.91, -7.86], ["Al", 5.91, -5.88, -8.05], ["Al", 7.81, -4.02, -8.08], ["Al", 7.72, -5.95, -5.85], ["Al", 9.72, -4.02, -5.94], ["Al", 11.62, -1.99, -5.84], ["Al", 13.73, -0.03, -5.9], ["Al", 5.91, -9.93, -3.85], ["Al", 7.71, -7.89, -3.98], ["Al", 9.74, -5.9, -3.89], ["Al", 11.69, -3.9, -3.83], ["Al", 13.66, -1.93, -3.89], ["Al", 15.76, 0.05, -3.99], ["Al", 5.92, -11.83, -1.88], ["Al", 9.7, -7.97, -2.02], ["Al", 11.7, -5.89, -1.96], ["Al", 13.79, -3.91, -1.95], ["Al", 15.81, -1.88, -1.99], ["Al", 7.83, -11.92, 0.01], ["Al", 9.73, -9.88, -0.03], ["Al", 11.74, -7.9, -0.05], ["Al", 13.77, -5.88, -0.05], ["Al", 15.77, -3.91, -0.03], ["Al", 7.83, -13.9, 2.03], ["Al", 9.79, -11.92, 1.97], ["Al", 11.82, -9.91, 2.0], ["Al", 13.71, -7.9, 2.04], ["Al", 15.71, -5.94, 2.07], ["Al", 17.68, -3.95, 1.92], ["Al", 15.59, -7.93, 4.02], ["Al", 17.69, -5.98, 4.02], ["Al", 4.09, -5.91, -5.89], ["Al", 5.98, -3.94, -5.84], ["Al", 7.88, -1.97, -5.92], ["Al", 4.1, -7.87, -4.06], ["Al", 7.73, -3.92, -3.69], ["Al", 9.68, -1.99, -3.79], ["Al", 11.63, -0.02, -3.92], ["Al", 13.72, 1.92, -3.96], ["Al", 5.88, -7.93, -1.94], ["Al", 7.71, -5.88, -1.97], ["Al", 11.45, -1.92, -1.84], ["Al", 13.72, 0.02, -1.94], ["Al", 5.88, -9.87, -0.03], ["Al", 7.85, -7.91, -0.05], ["Al", 9.74, -5.91, -0.09], ["Al", 11.66, -3.91, -0.07], ["Al", 13.71, -1.96, -0.06], ["Al", 15.8, -0.01, -0.02], ["Al", 5.89, -11.92, 2.05], ["Al", 7.83, -9.9, 2.05], ["Al", 9.84, -7.94, 1.98], ["Al", 11.74, -5.92, 1.97], ["Al", 13.74, -3.94, 1.93], ["Al", 15.76, -1.99, 1.94], ["Al", 7.84, -11.95, 4.03], ["Al", 9.83, -9.89, 4.06], ["Al", 11.79, -7.94, 4.1], ["Al", 13.7, -5.83, 4.09], ["Al", 15.72, -3.97, 4.0], ["Al", 13.73, -7.89, 5.94], ["Al", 15.71, -5.87, 5.9], ["Al", 4.05, -4.03, -3.89], ["Al", 5.93, -2.0, -3.83], ["Al", 7.93, 0.01, -3.88], ["Al", 4.05, -5.9, -2.0], ["Al", 11.72, 2.09, -1.98], ["Al", 13.7, 4.03, -1.97], ["Al", 5.88, -5.88, 0.03], ["Al", 7.97, -3.7, -0.31], ["Al", 11.64, 0.02, -0.03], ["Al", 13.65, 2.07, -0.02], ["Al", 5.82, -7.93, 1.94], ["Al", 7.88, -5.93, 1.96], ["Al", 9.82, -3.94, 2.0], ["Al", 11.8, -1.98, 2.0], ["Al", 13.74, 0.04, 1.94], ["Al", 5.84, -9.89, 4.03], ["Al", 7.85, -7.93, 4.02], ["Al", 9.89, -6.03, 4.11], ["Al", 11.83, -3.97, 4.1], ["Al", 13.79, -2.01, 4.02], ["Al", 15.69, -0.04, 4.01], ["Al", 5.86, -11.94, 5.92], ["Al", 7.9, -9.9, 5.96], ["Al", 15.71, -2.11, 5.96], ["Al", 11.8, -7.82, 7.8], ["Al", 13.74, -5.81, 7.8], ["Al", 15.7, -3.97, 7.97], ["Al", 1.91, -3.97, -1.96], ["Al", 3.91, -2.0, -2.04], ["Al", 5.94, 0.09, -1.99], ["Al", 3.92, -3.91, -0.02], ["Al", 5.92, -1.97, -0.12], ["Al", 8.06, -0.13, -0.2], ["Al", 9.78, 2.16, -0.08], ["Al", 3.92, -5.94, 1.98], ["Al", 5.91, -3.93, 2.0], ["Al", 7.88, -2.0, 1.95], ["Al", 9.83, 0.0, 2.0], ["Al", 11.67, 2.14, 1.91], ["Al", 3.88, -7.99, 4.03], ["Al", 5.85, -5.96, 3.99], ["Al", 7.9, -4.0, 3.99], ["Al", 9.88, -2.0, 4.07], ["Al", 11.81, 0.04, 3.96], ["Al", 5.79, -7.99, 5.95], ["Al", 7.85, -5.99, 5.95], ["Al", 9.85, -4.0, 5.97], ["Al", 11.88, -1.95, 5.98], ["Al", 5.84, -9.87, 7.88], ["Al", 7.89, -7.9, 7.89], ["Al", 9.89, -6.01, 7.82], ["Al", 2.0, -1.94, -0.1], ["Al", 3.99, 0.03, -0.02], ["Al", 5.99, 2.01, 0.04], ["Al", 1.94, -3.93, 1.92], ["Al", 3.93, -2.03, 1.97], ["Al", 5.92, -0.02, 1.94], ["Al", 3.77, -3.94, 4.01], ["Al", 3.84, -5.92, 5.95], ["Al", 3.85, -7.98, 7.92], ["Al", 17.62, -1.94, -11.76], ["Rh", 15.66, -13.89, -2.09], ["Rh", 19.64, -9.91, -1.95], ["Rh", 15.72, -11.67, 0.05], ["Rh", 7.95, -6.08, -9.82], ["Rh", 5.87, -9.9, -8.11], ["Rh", 11.71, -4.03, -7.77], ["Rh", 5.89, -11.92, -5.76], ["Rh", 15.68, -5.81, -1.98], ["Rh", 9.7, -13.75, 0.0], ["Rh", 5.9, -7.86, -5.99], ["Rh", 7.82, -9.9, -1.97], ["Rh", 13.66, -10.0, 3.89], ["Rh", 5.93, -5.95, -3.88], ["Rh", 9.82, -4.08, -2.03], ["Rh", 17.65, -4.05, 5.97], ["Rh", 1.98, -3.98, -5.89], ["Rh", 5.75, -3.94, -1.79], ["Rh", 7.74, -1.81, -2.1], ["Rh", 9.88, 0.28, -1.99], ["Rh", 4.01, -7.87, -0.1], ["Rh", 9.9, -1.96, 0.28], ["Rh", 9.77, -8.01, 5.93], ["Rh", 11.82, -5.95, 5.89], ["Rh", 13.79, -3.83, 6.01], ["Rh", 11.75, 3.99, -0.07]]}, "run_times": ["relaxations with the learned potential PET-MAD, and not DFT, 4 runs (208 atoms): 18 to 49 s each on 4 vCPUs (AMD EPYC, Intel Xeon).", "PBEsol relaxation, in VASP, 4 runs (208 atoms): 243 to 1,593 s each on 32 vCPUs (AMD EPYC).", "r²SCAN single point with optical matrix elements, in VASP, 6 runs (208 atoms): 614 to 1,549 s each on 32 vCPUs (AMD EPYC, Intel Xeon).", "PBEsol single point with optical matrix elements, in VASP, 6 runs (208 atoms): 307 to 906 s each on 32 vCPUs (AMD EPYC, Intel Xeon).", "LDA single point with optical matrix elements, in VASP, 6 runs (208 atoms): 200 to 916 s each on 32 vCPUs (AMD EPYC, Intel Xeon)."]}